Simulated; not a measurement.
{"formula": "Zn2SnS4", "space_group": "I-42m", "property": "Raman spectrum", "method": {"name": "harmonic modes at Γ, from force constants, Born charges and Raman tensors by perturbation theory in r²SCAN, with Placzek's formula for a powder's areas at 532 nm and 300 K, off resonance", "program": "The DFT code, with our own scripts for the modes, their symmetries and their areas", "known_error": "In our tests on 40 insulators, half of 110 measured Raman lines were met within 1.4%, and nine in ten within 7%; the line of largest area was the one that is measured strongest in 8 of 10 crystals (whose spectra we took from memory), and no efficiency was set against a measured one."}, "notes": ["Strongest means of largest area. Widths aren't calculated, and a narrow line may stand taller.", "Only a few kinds of bond are examined in naming a mode's motion, so it may also stretch others.", "Stability away from Γ wasn't calculated.", "The values leave out spin–orbit coupling.", "The remaining notes are on the crystal's structure and ground state.", "The gap in r²SCAN is typically 20 to 30% too narrow, by our tests."], "caution": "Some of these results are doubtful; see the notes after them.", "values": {"lines_allowed_by_symmetry": 12, "strongest_line_cm-1": 344, "strongest_line_percent_of_area": 47, "strongest_line_efficiency_1e-9_per_cm_per_sr": 2000, "total_efficiency_1e-9_per_cm_per_sr": 4200, "lines": [{"frequency_cm-1": 96, "symmetry": "E", "area_percent_of_strongest": 1, "kinetic_energy_and_motion": "Zn 43%, Sn 31%, S 26%"}, {"frequency_cm-1": 102, "symmetry": "B1", "area_percent_of_strongest": 1, "kinetic_energy_and_motion": "Zn 89%"}, {"frequency_cm-1": 115, "symmetry": "E", "area_percent_of_strongest": 10, "kinetic_energy_and_motion": "Zn 63%, S 27%"}, {"frequency_cm-1": 152, "symmetry": "B2", "area_percent_of_strongest": 8, "kinetic_energy_and_motion": "Sn 50%, S 40%"}, {"frequency_cm-1": 216, "symmetry": "A1", "area_percent_of_strongest": 57, "kinetic_energy_and_motion": "S 100%"}, {"frequency_cm-1": 234, "symmetry": "B2", "area_percent_of_strongest": 3, "kinetic_energy_and_motion": "Zn 55%, S 42%; stretches Zn–S"}, {"frequency_cm-1": 243, "symmetry": "E", "area_percent_of_strongest": 11, "kinetic_energy_and_motion": "S 58%, Zn 36%; stretches Zn–S"}, {"frequency_cm-1": 278, "symmetry": "E", "area_percent_of_strongest": 2, "kinetic_energy_and_motion": "S 73%, Zn 23%; stretches Zn–S"}, {"frequency_cm-1": 324, "symmetry": "B1", "area_percent_of_strongest": 6, "kinetic_energy_and_motion": "S 89%; stretches Zn–S"}, {"frequency_cm-1": 342, "symmetry": "B2", "area_percent_of_strongest": 6, "kinetic_energy_and_motion": "S 84%, Sn 15%; stretches Sn–S"}, {"frequency_cm-1": 344, "symmetry": "A1", "area_percent_of_strongest": 100, "kinetic_energy_and_motion": "S 100%; stretches Sn–S"}, {"frequency_cm-1": 350, "symmetry": "E", "area_percent_of_strongest": 10, "kinetic_energy_and_motion": "S 82%, Sn 18%; stretches Sn–S"}], "optical_modes_by_where_symmetry_allows_them": {"Raman": "2A1 + 2B1", "Raman and infrared": "3B2 + 5E", "neither Raman nor infrared": "A2"}, "mean_electronic_permittivity": 5.66}, "structure": {"cell": {"a": 5.428, "c": 10.711}, "sites": [["Zn", "4d", 0, 0.5, 0.25], ["Sn", "2a", 0, 0, 0], ["S", "8i", 0.2385, 0.2385, 0.3752]], "relaxed_in": "r²SCAN", "starting_structure": "a calculated one, made by putting other elements into a structure from the Materials Project or the Crystallography Open Database and relaxing it with the learned potential PET-OMat"}, "ground_state": {"method": "r²SCAN", "program": "dft", "energy_above_hull_meV_per_atom": 42, "magnetic_order": "none"}, "notes_on_the_results": {"notes": ["In the vibration at 344 cm⁻¹, with the largest move of an atom taken as 0.1 Å, the first-order changes of length include +0.04 Å for Zn–S (2.34 Å long) and −0.10 Å for Sn–S (2.41 Å long).", "With a least direct gap of only 2.18 eV in r²SCAN, the Raman strengths are rough, and in our test a gap of 1.2 eV gave ZnO the wrong strongest line. They grow fast as a gap narrows, so any error in the gap shows in them, and a laser of 2.33 eV that is near the real gap, or above it, gives other strengths, by resonance.", "Polar modes are given at their transverse frequencies, with only the Raman area that is scattered within about 15 cm⁻¹ of those. Their longitudinal and oblique waves scatter at other frequencies, up to 375 cm⁻¹, and are left out of the lines, the total and the shares."]}, "run_times": {"this_property": ["r²SCAN DFPT Γ-point phonons, permittivity and Born charges with their ground state (7 atoms, 5×5×5 k-mesh, further k-points of its own for the field's response): 26 s on 4 vCPUs (AMD EPYC 9R45).", "r²SCAN DFPT Raman tensors and χ⁽²⁾ with their ground state (7 atoms, 5×5×5 k-mesh, 6×6×6 k-mesh for the density and further k-points of its own for the field's response): 1.7 min on 16 vCPUs (Intel Xeon).", "Together these used 29 vCPU-minutes."]}}